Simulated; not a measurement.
{"formula": "ZrO2", "space_group": "Pca2_1", "property": "point defect", "of": {"defect": "interstitial Co"}, "method": {"name": "HSE06 supercell at one k-point, with the atoms relaxed from where r²SCAN left them after a search in PBEsol, and corrected for its size, with r²SCAN's changes of energy in a larger supercell of 192 atoms", "program": "VASP 6.6.1, with our DFT code for the band gap and the permittivities, and pydefect 0.10.1 for the correction", "known_error": "Twelve levels of V to Ni in five semiconductors, none an oxide or halide, lay 0.2 eV too near the valence band on average and up to 0.75; those tests had no larger supercell and no relaxation in the hybrid. This method failed a later check on impurities of many sorts, though it would have passed without the cases in Ge. It missed 11 of 52 measured levels, and we allowed at most a fifth. With each missed one put at a band edge, it was off by 17% of the gap on average, and a guess of mid-gap by 24%. That leaves out 54 more, which it hadn't settled or hadn't been run for. Of the 33 in hosts other than Ge it missed 2, and was off by 9%, against that guess's 24%."}, "notes": ["Charges from +4 to −1 were calculated, in a supercell of 96 atoms whose images lie 10.6 Å apart. There, at one mean-value k-point, away from Γ, VASP relaxed 42 defect structures with PBEsol, and then, with r²SCAN, the best at each charge that the defect held. A relaxation stops, often at its first step in the second functional, once it is predicted to gain under 4 meV more in the first or 8 meV in the second, and that gain is counted. One that runs out of steps may have up to 50 meV left. The size correction (after Kumagai and Oba) uses a static permittivity of 22 to 28 by axis.", "Only its likeliest places were calculated, so a lower one may have been missed. Only the nearest neighbours are listed, so longer bonds may be left out.", "The remaining notes are on the crystal's structure and ground state.", "The gap in r²SCAN is typically 20 to 30% too narrow, by our tests."], "caution": "Some of these results are doubtful; see the notes after them.", "structure": {"cell": {"a": 5.287, "b": 5.073, "c": 5.098}, "sites": [["Zr", "4a", 0.0306, 0.2336, 0], ["O", "4a", 0.1342, 0.4323, 0.3582], ["O", "4a", 0.2294, 0.9637, 0.7512]], "relaxed_in": "r²SCAN", "starting_structure": "a calculated one from the Materials Project"}, "values": {"host_band_gap_eV": 5.51, "stable_charges": [4, 3, 2, 1, 0, -1], "transition_levels": [{"charges": "+4/+3", "above_valence_band_eV": 0.05, "below_conduction_band_eV": 5.46}, {"charges": "+3/+2", "above_valence_band_eV": 1.82, "below_conduction_band_eV": 3.69}, {"charges": "+2/+1", "above_valence_band_eV": 2.65, "below_conduction_band_eV": 2.86}, {"charges": "+1/0", "above_valence_band_eV": 4.21, "below_conduction_band_eV": 1.3}, {"charges": "0/-1", "above_valence_band_eV": 5.18, "below_conduction_band_eV": 0.32}], "capture_of_a_carrier": {"charge_before": 2, "captures": "electron", "zero_phonon_line_eV": 2.86, "relaxation_energy_eV": 1.24, "mean_phonon_energy_meV": 71, "huang_rhys_factor": 17.6, "classical_barrier_to_nonradiative_capture_eV": 0.53, "emission_peak_if_radiative_eV": 1.62, "emission_width_at_300_K_eV": 0.74}}, "ground_state": {"method": "r²SCAN", "program": "our DFT code", "energy_above_hull_meV_per_atom": 17, "magnetic_order": "none"}, "notes_on_the_results": {"notes": ["VASP then relaxed the perfect cell and six of the defect's structures in HSE06, on the same lattice. The perfect cell's atoms moved by up to 0.02 Å, which gained 0.04 eV, and the defect's structures were given the same moves beforehand. The valence-band top is the perfect cell's highest level, moved by r²SCAN's step from its k-point to the true top. The gap of 5.51 eV is HSE06's by our DFT code on r²SCAN's structure, plus the 0.01 eV by which relaxing widened it at the cell's k-point.", "With r²SCAN, VASP also relaxed the states that are stable or nearly so in a larger supercell, of 192 atoms whose images lie 14.4 Å apart, and corrected them likewise. That changed their energies by +0.41 eV at +4, +0.29 eV at +3, +0.05 eV at +2, 0.00 eV at +1, 0.00 eV at 0 and −0.01 eV at −1. HSE06 wasn't run in that cell, and its energies at those charges are given the same changes. A still larger cell might move a level by up to as much again, either way.", "As the Fermi level rises through the gap, the defect's charge goes from +4 to +3, then +2, then +1, then 0, then −1. (+4/+3) lies 0.05 eV above the valence-band top and 5.46 eV below the conduction-band bottom. (+3/+2) lies 1.82 eV above the valence-band top and 3.69 eV below the conduction-band bottom. (+2/+1) lies 2.65 eV above the valence-band top and 2.86 eV below the conduction-band bottom. (+1/0) lies 4.21 eV above the valence-band top and 1.30 eV below the conduction-band bottom. (0/−1) lies 5.18 eV above the valence-band top and 0.32 eV below the conduction-band bottom.", "Counting from the valence-band top, the study from r²SCAN's energies, in HSE06's gap of 5.50 eV on r²SCAN's structure, has (+4/+3) at 0.54 eV; (+3/+2) at 1.94 eV; (+2/+1) at 2.59 eV; (+1/0) at 3.81 eV; (0/−1) at 4.67 eV.", "At a charge of +3, it has 6 O at 1.84 to 1.93 Å, and one O atom has moved 0.8 Å towards it. At a charge of +2, with one unpaired electron and 83% of the atoms' spin on one Co, it has 5 O at 1.86 to 2.13 Å. At a charge of +4, with one unpaired electron and 83% of the atoms' spin on one Co, it has 6 O at 1.80 to 1.92 Å, and one O atom has moved 0.8 Å towards it. At a charge of +1, with two unpaired electrons and 86% of the atoms' spin on one Co, it has 5 O at 1.94 to 2.09 Å. At a charge of 0, with one unpaired electron and 72% of the atoms' spin on one Co, it has 5 O at 1.93 to 2.10 Å.", "The defect's own relaxation in HSE06 gained 0.08 eV at +4, 0.04 eV at +3, 0.08 eV at +2, 0.04 eV at +1, 0.02 eV at 0 and 0.05 eV at −1.", "At a charge of +2 the defect can capture an electron from the conduction-band bottom, which frees 2.86 eV. The atoms then move, by 2.3 amu^½ Å in mass-weighted distance, and give 1.24 eV to phonons, so the emission peaks at 1.62 eV. Of that relaxation, 0.29 eV is the correction for the cell's size, mostly for the ions' polarisation beyond it. The motion and its forces are only those within the cell. By the forces that set off that motion, the phonons' mean energy is 71 meV, and so the Huang–Rhys factor is 18. That makes the band 0.70 eV wide at half its height in the cold, and 0.74 eV at 300 K. The two states' parabolas cross 0.53 eV up, which is the classical barrier to capture without light. Any error in HSE06's gap passes into these energies. Stiff modes rule the phonons' mean energy, so the Huang–Rhys factor is a lower bound. This isn't the light of a transition within Co's own d or f shells, which wasn't calculated. In our one test, HSE06 put the emission of C in GaN 0.6 eV too low.", "At a charge of +3 at least one starting structure didn't settle, or rearranged the whole cell, and is left out. Where Co has a partly filled d or f shell, its levels are less sure, since its starting structures and spins come from semilocal functionals, and a hybrid too can misplace such a shell. That near the valence-band top, and at so high a charge, (+4/+3) may not lie in the gap at all, given the error of the correction for the cell's size.", "In r²SCAN another spin lay about as low at a charge of +2. The hybrid may not have been run with that spin, so such a charge may be more stable than it seems here.", "In the study in r²SCAN, the last hole at a charge of +4 is bound hardly more deeply, if at all, than one that traps itself in the perfect crystal, which gains 0.52 eV with its self-interaction avoided. So it may belong or pass to the host, and that charge may not be stable. HSE06 often makes so wide a gap too narrow, by a few tenths of an eV or, in the widest, by over 2 eV, so levels may lie further from one edge or both than is given, and one just inside the true gap may be missed.", "The functionals r²SCAN and HSE06 agree that this defect can turn positive (a donor level) or negative (an acceptor level), and that it is stable at a charge of +4, +3, +2, +1, 0 and −1. A level counts here however deep it is, and needn't dope the crystal. Further charges may be stable in r²SCAN. Of the levels that can be compared, (+4/+3) differs most: r²SCAN and HSE06 put it 10% and 1% of the way up their gaps, and differ by 9% of the gap. These results aren't independent: the hybrid starts from r²SCAN's structures and spins and tries no other charge, and r²SCAN takes HSE06's band edges. The defect wasn't calculated in DD-RSH-CAM.", "Across a series of dopants between the atoms in this crystal, r²SCAN and HSE06 agree on the trend of the levels that both give as values. Among 10 dopants, 40 pairs of those levels have the same charges and lie at least 5% of the gap apart in some functional, and both put 40 of these pairs in the same order. That leaves out any level that one of them doesn't settle, on which they may agree less. On whether a dopant can turn positive, negative, both or neither anywhere in the gap, they agree for 10 of the 10 whose stable charges both give. DD-RSH-CAM has too few of those levels to be compared.", "The remaining notes are on the crystal's structure and ground state.", "The crystal lies 17 meV per atom above another structure of this formula, a measured one (COD 2300296) in space group P2_1/c."]}, "run_times": {"this_property": ["Our DFT code, r²SCAN single point (12 atoms, 72 k-points): 4 s on 4 vCPUs (AMD EPYC).", "Our DFT code, HSE06 single point with band energies (12 atoms, 36 k-points, bands at 8 k-points): 55 s on 16 vCPUs (Intel Xeon).", "Our DFT code, r²SCAN single point with band energies (12 atoms, 128 k-points, bands at 4 k-points): 6 s on 4 vCPUs (AMD EPYC).", "Our DFT code, r²SCAN DFPT Γ-point phonons, permittivity and Born charges with their ground state (12 atoms, 72 k-points, further k-points of its own for the field's response): 13 s on 16 vCPUs (AMD EPYC).", "pydefect, finite-size charge corrections, 59 runs: 2 to 4 s each on 4 vCPUs (AMD EPYC), summing to 2.7 min.", "Its runs, timed or not, include those on the perfect crystal, and the semilocal search for the defect's structures."]}}